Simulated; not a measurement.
{"formula": "ZnTiV(PO4)3", "space_group": "Cc", "property": "Bader charges", "method": {"name": "r²SCAN+U (U = 1.4 eV on Ti and 1 eV on V), with Bader's analysis of the density", "program": "our DFT code", "known_error": "In our tests on over 100 crystals, our DFT code's and VASP's mean charges of an element differed by 0.01 e in the median, and by about 0.3 e at most, in perchlorates, where our DFT code's match a calculation with all the electrons."}, "notes": ["Sites are numbered by element in the order of the structure's list, and are given only where an element's atoms differ by 0.05 e or more.", "A Bader charge is not an oxidation state: in a salt it's usually smaller, and in an alloy it also counts how the atoms share the space.", "Our own script averages the atoms' charges, and gives any maximum of the density on a bond between two like atoms of a non-metal or metalloid to those atoms.", "The remaining notes are on the crystal's structure and ground state.", "The crystal's structure is within 0.1 Å of space group R3c.", "In our tests on oxides, the gap in r²SCAN with a U missed measured ones by 0.5 eV on average, and was about as often too wide as too narrow.", "r²SCAN+U can choose the wrong magnetic order, or give one to a crystal that really has none.", "With a U, an order of the d orbitals can distort a crystal far more than it really does."], "caution": "The crystal's structure or ground state is in some doubt; see the notes after the results.", "structure": {"cell": {"a": 14.546, "b": 8.54, "c": 8.483, "beta": 124.5}, "sites": [["Zn", "4a", 0, 0.2484, 0], ["Ti", "4a", 0.1471, 0.2502, 0.857], ["V", "4a", 0.3618, 0.2479, 0.6433], ["P", "4a", 0.1075, 0.3984, 0.4582], ["P", "4a", 0.2533, 0.0444, 0.2479], ["P", "4a", 0.4013, 0.3964, 0.0458], ["O", "4a", 0.0188, 0.326, 0.2625], ["O", "4a", 0.0878, 0.4221, 0.9454], ["O", "4a", 0.0973, 0.3431, 0.6213], ["O", "4a", 0.1591, 0.1488, 0.088], ["O", "4a", 0.1949, 0.0608, 0.8143], ["O", "4a", 0.2193, 0.355, 0.5003], ["O", "4a", 0.2865, 0.3482, 0.002], ["O", "4a", 0.3074, 0.0542, 0.6746], ["O", "4a", 0.3446, 0.1489, 0.4075], ["O", "4a", 0.414, 0.339, 0.8928], ["O", "4a", 0.4191, 0.4248, 0.5619], ["O", "4a", 0.4876, 0.3225, 0.2447]], "relaxed_in": "r²SCAN+U (U = 1.4 eV on Ti and 1 eV on V)", "starting_structure": "a calculated one from the Materials Project"}, "values": {"mean_charges_e": {"Zn": 1.48, "Ti": 2.48, "V": 2.08, "P": 3.9, "O": -1.48}, "charges_of_unlike_sites_e": {"O1": -1.49, "O2": -1.48, "O3": -1.43, "O4": -1.48, "O5": -1.43, "O6": -1.51, "O7": -1.43, "O8": -1.5, "O9": -1.5, "O10": -1.52, "O11": -1.49, "O12": -1.48}, "mean_basin_volumes_Å3": {"Zn": 10.2, "Ti": 6.9, "V": 7.7, "P": 2.8, "O": 15.1}}, "ground_state": {"method": "r²SCAN+U", "program": "our DFT code", "energy_above_hull_meV_per_atom": 16, "magnetic_order": "ferromagnetic", "kind_of_order_is_decided_in_this_method": false}, "notes_on_the_results": {"notes": ["The remaining notes are on the crystal's structure and ground state.", "The crystal's relaxation began in space group R3c with 36 atoms in the primitive cell, and didn't keep that symmetry.", "The magnetic order is undecided, since the lowest states are too close to rank with confidence.", "The gap depends on the order: in r²SCAN+U and on the same k-points, another state, with opposed spins and no net moment, has a gap that is 0.09 eV wider."]}, "run_times": {"this_property": ["Our DFT code, r²SCAN+U single point with Bader charges (36 atoms, 128 k-points, spin-polarised): 2.7 min on 16 vCPUs (AMD EPYC)."]}}